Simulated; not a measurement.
{"formula": "Ba4Cu3Ga", "space_group": "Pmm2", "property": "plasma frequency and Fermi velocity", "method": {"name": "r²SCAN", "program": "The DFT code and BoltzTraP2 26.3.1", "known_error": "In our tests on 28 metals, its plasma frequencies missed the measured ones by 13% in the median and were mostly too high, most of all in the magnets Fe and FeSn, at 1.7 and 2.6 times the measured."}, "notes": ["BoltzTraP2 interpolated the bands from 2464 irreducible k-points. The sums over the Fermi surface are at 300 K, without spin–orbit coupling. The plasma frequency is Drude's, unscreened. All electrons are taken to have one mean free path λ, which isn't calculated. Correlations that make electrons heavier are left out."], "structure": {"cell": {"a": 4.598, "b": 5.006, "c": 11.285}, "sites": [["Ba", "1a", 0, 0, 0], ["Ba", "1b", 0, 0.5, 0.508], ["Ba", "1c", 0.5, 0, 0.7068], ["Ba", "1d", 0.5, 0.5, 0.216], ["Cu", "1a", 0, 0, 0.3203], ["Cu", "1b", 0, 0.5, 0.8145], ["Cu", "1c", 0.5, 0, 0.4023], ["Ga", "1d", 0.5, 0.5, 0.8989]], "relaxed_in": "r²SCAN", "starting_structure": "a calculated one from the Alexandria database"}, "values": {"plasma_frequency_eV": 2.55, "rms_fermi_velocity_1e5_m_per_s": 3.06, "resistivity_times_mean_free_path_1e-16_ohm_m2": 25.1, "lowest_plasma_frequency_eV": 1.83, "highest_plasma_frequency_eV": 3.01, "resistivity_times_mean_free_path_along_best_axis_1e-16_ohm_m2": 19.2, "resistivity_times_mean_free_path_along_worst_axis_1e-16_ohm_m2": 43.2}, "ground_state": {"method": "r²SCAN", "program": "dft", "energy_above_hull_meV_per_atom": 66, "magnetic_order": "none", "kind_of_order_is_decided_in_this_method": false}, "notes_on_the_results": {"notes": ["The plasma frequency is 3.01 eV along a, 2.66 along b and 1.83 along c, with a root mean square of 2.55. On their own k-mesh, these sums have 0.86 states per eV and atom at the Fermi level.", "The resistivity times λ is 19.2 × 10⁻¹⁶ Ω m² along a, 22.5 along b and 43.2 along c, with a harmonic mean of 25.1."]}, "run_times": {"this_property": ["r²SCAN single point with band energies (8 atoms, 192 k-points, bands at 64 k-points): 34 s on 4 vCPUs (AMD EPYC).", "r²SCAN single point with band energies, 9 runs (8 atoms, 192 k-points): from 11 s (bands at 156 k-points) to 66 s (bands at 1,232 k-points) on 16 vCPUs (AMD EPYC), summing to 5.1 min.", "BoltzTraP2, band interpolation and Boltzmann transport, 5 runs (8 atoms, 6 bands): from 3 s (64 irreducible k-points) to 30 s (2,464 irreducible k-points) on 4 vCPUs (AMD EPYC), summing to 59 s.", "Together these used 87 vCPU-minutes."]}}